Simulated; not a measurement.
{"formula": "K2Mg3Cl8", "space_group": "C2/m", "property": "refractive index and optical absorption", "method": {"name": "r²SCAN+rVV10 by independent particles, moved to HSE06's gap, without excitons, local fields, phonons or spin–orbit coupling", "program": "dft", "known_error": "In our tests on 54 crystals with direct gaps over 1.2 eV, it missed the refractive index measured below the gap by 3% on average, while Abbe numbers were about a quarter too high, and absorption near the edge was often only half the measured."}, "notes": ["The onsets rest on HSE06's gap, which is too narrow in such halides, and leave out excitons, which lower a real edge and so take back part of that error. In our tests on five, that gap lay from 1.5 eV under the measured edge of absorption to 0.3 above it.", "The remaining notes are on the crystal's structure and ground state.", "The gap of a halide in r²SCAN+rVV10 is typically 25 to 35% too narrow, by our tests."], "structure": {"cell": {"a": 14.832, "b": 7.453, "c": 6.423, "beta": 107.76}, "sites": [["K", "4i", 0.2633, 0, 0.8323], ["Mg", "2a", 0, 0, 0], ["Mg", "4h", 0, 0.2611, 0.5], ["Cl", "4i", 0.0972, 0, 0.3998], ["Cl", "4i", 0.3939, 0, 0.5506], ["Cl", "8j", 0.0963, 0.2321, 0.8908]], "relaxed_in": "r²SCAN+rVV10", "starting_structure": "a calculated one from the Open Quantum Materials Database"}, "values": {"refractive_index_at_long_wavelengths": 1.62, "electronic_permittivity": 2.61, "refractive_index_at_589_nm": 1.63, "birefringence_at_long_wavelengths": 0.002, "birefringence_at_589_nm": 0.003, "abbe_number": 53, "onset_of_direct_absorption_at_1_per_μm_eV": 6.6, "onset_above_band_gap_eV": 0.13, "onset_of_direct_absorption_at_10_per_μm_eV": 7.59, "direct_absorption_at_589_nm_per_μm": 0, "efficiency_of_an_ideal_solar_cell_0.5_μm_thick_by_direct_absorption_percent": 0.0}, "ground_state": {"method": "r²SCAN+rVV10", "program": "dft", "energy_above_hull_meV_per_atom": 23, "magnetic_order": "none"}, "notes_on_the_results": {"notes": ["Every transition is moved up by 0.74 eV, which makes the least direct gap 6.56 eV, as in HSE06. The band gap in HSE06 is 6.47 eV, and without phonons nothing is absorbed between the two.", "The transition across r²SCAN+rVV10's least direct gap, at Γ, is allowed: its Kane energy 2|p|²/m is 1.65 eV, as a mean over polarisations. Another strong transition lies only 0.04 eV higher, and isn't counted.", "Some polarisation reaches 1 per μm at 6.57 eV, and at 6.85 eV all of them do, a spread of 0.27 eV. The first polarisation lies along b and the last nearly perpendicular to the bc plane, 90° apart.", "Up to 14 eV, the mean ε₂, smoothed by 0.1 eV, has a peak of 5.1 at 10.7 eV."]}, "run_times": {"this_property": ["HSE06 single point with band energies (13 atoms, 24 k-points, bands at 7 k-points): 18 s on 16 vCPUs (AMD EPYC).", "r²SCAN+rVV10 single point with independent-particle optics (13 atoms, 60 k-points, 119 bands, k·p interpolation between the k-points): 66 s on 4 vCPUs (AMD EPYC).", "r²SCAN+rVV10 single point with independent-particle optics (13 atoms, 60 k-points, 1 k-point for the optics, 39 empty bands): 34 s on 4 vCPUs (AMD EPYC).", "Together these used 11 vCPU-minutes."]}}